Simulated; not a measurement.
{"what": "Decomposition of CH3C(O)NCH2 in the gas", "formula": "C3H5NO", "about": "The first step by which one uncharged molecule falls into two, in the gas, which competes with atomic layer deposition. Routes of several steps, chains of radicals, reactions between molecules and those on surfaces weren't searched, and any of them can be far faster. The molecule is a precursor, a co-reactant or a possible by-product of a cycle that deposits a conductor, and may never have been made. Formulas show which atoms are joined, and no multiple bonds.", "method": {"program": "The DFT code, in Gaussian basis sets, with all electrons and scalar relativity (X2C), but for the values that are marked as in plane waves.", "search": "The learned potential OrbMol-v2 searched each species' shapes, conformers and spins. It also ranked the breaking of every bond outside a ring, and the usual eliminations, in which an atom or group moves through a ring of up to six to another that then leaves. It sought the saddles of up to six with low products. DFT followed the loss of each ligand from a metal, and what the potential found likeliest of the rest. Retro-ene steps, those that break two bonds of a ring, and most within one alkyl group weren't searched.", "structures": "The lowest few forms of each low spin, and the saddles, were relaxed in PBE0-D3(BJ), which also gave the harmonic vibrations. That used x2c-TZVPPall on C and H, and the energies' basis on other atoms.", "energies": "Single points on those structures, each with a search for lower electronic states, in x2c-TZVPPall (quadruple zeta from K on) with added diffuse functions, and with no counterpoise correction. Open shells are unrestricted, and so is a singlet where that lowers it. Each species has the spin that is lowest in ωB97M-V, which is the main method, and a saddle has the molecule's. ωB97M(2) is a double hybrid, which can fail badly for a partly filled d shell.", "CCSD(T)": "On restricted Hartree–Fock orbitals, in x2c-TZVPPall, plus MP2's change on going to x2c-QZVPPall with added diffuse functions. Hf to Hg instead have cc-pwCVTZ-PP and cc-pwCVQZ-PP, with core potentials. The valence is correlated, with any shells just under it. It isn't extrapolated to a complete basis.", "plane_waves": "Four functionals that are used on metals' surfaces are shown for comparison, and enter no rate. They are PAW single points on the same structures and spins, with 10 Å or more between periodic images, and cutoffs centred on 510 or 570 eV. RPBE has no dispersion, and optB88-vdW is close kin to rev-vdW-DF2, so their agreement shows little.", "thermal_terms": "An ideal gas of rigid rotors with unscaled harmonic vibrations, in one conformer. The entropy of modes under about 100 cm⁻¹ is damped by Grimme's formula. All the methods share these terms, and the spin–orbit shift.", "charges_and_bond_orders": "Intrinsic charges come from the DFT code's own form of intrinsic atomic orbitals, and bond orders are Wiberg–Mayer indices in similar orbitals.", "rates": "A channel with a saddle has transition-state theory's rate, with no tunnelling. One without is a rough ceiling, as no path was calculated: the equilibrium constant, times the rate at which its products would rejoin at every collision of hard spheres 5 Å across. That ceiling and kT/h cap every channel. A barrier to rejoining, a change of spin or the need to line up can make the real rate lower by powers of ten. Each is then slowed to 100 Pa of N2 by Lindemann and Hinshelwood's formula, with strong collisions and harmonic states. They're forward rates alone, and an error of 10 kJ/mol changes one 8-fold at 300 °C. The shared entropies' error can be tenfold too, and isn't in the spread."}, "check_against_measurements": "On 36 measured main-group bond enthalpies (nearly all to H, halogens or alkyls, and none of them to Ga or In), ωB97M-V is off by a mean of 10 kJ/mol (3.1%), and passes the marks that were set beforehand. Against 5 measured rates of silanes' and aluminium alkyls' eliminations at high pressure, the rates were off by a mean factor of 18.1 in ωB97M-V, 19.8 in PBE0-D3(BJ) and 86.0 in r²SCAN-D4. As free-energy barriers, in ωB97M-V, 8 differences between them of over 0.2 eV (0.68 on average) were 29% off, and 100% had the right sign. So ωB97M-V missed our pass mark (tenfold, with differences under 50% off and 85% right in sign). No transition metal's rate was checked, nor the slowing at low pressure.", "searched": {"starts_of_the_molecule": 32, "channels_ranked_by_the_learned_potential": 7, "saddles_sought": 1, "saddles_that_it_found": 0}, "doubts": ["A molecule with a ring or a multiple bond often falls apart fastest by a shift of hydrogen, a retro-ene step or its ring's opening, which the total lacks.", "Some of these results are doubtful; see the notes after them."], "channels": [{"reaction": "CH3C(O)NCH2 → CH2NCO + CH3", "how": "a covalent bond breaks", "products_less_the_molecule": {"enthalpy_at_298_K_kJ_per_mol": {"ωB97M-V": 294.2, "PBE0-D3(BJ)": 269.7, "r²SCAN-D4": 242.2, "ωB97M(2)": 298.4, "CCSD(T)": 296.8}, "agreement": "They agree on its sign, and span 56 kJ/mol, or 19% of ωB97M-V's.", "the_same_in_plane_waves": {"rev-vdW-DF2": 270.5, "r²SCAN+rVV10": 245.4, "optB88-vdW": 264.3, "RPBE": 237.1}, "PBE0-D3(BJ)_entropy_at_298_K_and_1_bar_J_per_mol_K": 159}, "ceiling_on_the_forward_rate_at_300_°C": {"log10_per_s_in_100_Pa_of_N2": {"ωB97M-V": -8.4, "PBE0-D3(BJ)": -6.4, "r²SCAN-D4": -4.3, "ωB97M(2)": -8.7, "CCSD(T)": -8.6}, "in_ωB97M-V": {"at_high_pressure": {"log10_per_s": -8.2, "Arrhenius_energy_kJ_per_mol": 298, "log10_of_the_prefactor_per_s": 18.9}, "log10_of_the_share_of_10_Pa_of_this_reactant_that_this_step_alone_would_split_at_equilibrium": -7.1}}}, {"reaction": "CH3C(O)NCH2 → CH3CO + CH2N", "how": "a covalent bond breaks", "products_less_the_molecule": {"enthalpy_at_298_K_kJ_per_mol": {"ωB97M-V": 307.7, "PBE0-D3(BJ)": 304.3, "r²SCAN-D4": 288.2, "ωB97M(2)": 310.4, "CCSD(T)": 304.6}, "agreement": "They agree on its sign, and span 22 kJ/mol, or 7% of ωB97M-V's.", "the_same_in_plane_waves": {"rev-vdW-DF2": 303.5, "r²SCAN+rVV10": 290.1, "optB88-vdW": 295.5, "RPBE": 266.6}, "PBE0-D3(BJ)_entropy_at_298_K_and_1_bar_J_per_mol_K": 172}, "ceiling_on_the_forward_rate_at_300_°C": {"log10_per_s_in_100_Pa_of_N2": {"ωB97M-V": -9.2, "PBE0-D3(BJ)": -9.0, "r²SCAN-D4": -7.7, "ωB97M(2)": -9.5, "CCSD(T)": -9.0}, "in_ωB97M-V": {"at_high_pressure": {"log10_per_s": -9.0, "Arrhenius_energy_kJ_per_mol": 307, "log10_of_the_prefactor_per_s": 19.0}, "log10_of_the_share_of_10_Pa_of_this_reactant_that_this_step_alone_would_split_at_equilibrium": -7.4}}}, {"reaction": "CH3C(O)NCH2 → CH2CO + CH2NH", "how": "an elimination", "products_less_the_molecule": {"enthalpy_at_298_K_kJ_per_mol": {"ωB97M-V": 117.0, "PBE0-D3(BJ)": 128.0, "r²SCAN-D4": 119.5, "ωB97M(2)": 119.8, "CCSD(T)": 119.1}, "agreement": "They agree on its sign, and span 11 kJ/mol, or 9% of ωB97M-V's.", "the_same_in_plane_waves": {"rev-vdW-DF2": 115.6, "r²SCAN+rVV10": 122.8, "optB88-vdW": 113.2, "RPBE": 89.5}, "PBE0-D3(BJ)_entropy_at_298_K_and_1_bar_J_per_mol_K": 149}, "saddle": "In 48 tries the learned potential found no saddle that joins these, which doesn't show that there is none. It has no rate."}], "these_channels_together": {"conditions": "10 Pa of the vapour in 100 Pa of N2. In ωB97M-V at 300 °C the fastest is CH3C(O)NCH2 → CH2NCO + CH3, which has only a ceiling. It's for single molecules, with no oligomer counted.", "fastest_of_them_at_300_°C": "the same in every method", "log10_of_the_ceiling_on_the_forward_rate_per_s": {"100 °C": {"ωB97M-V": -22.7, "PBE0-D3(BJ)": -19.3, "r²SCAN-D4": -15.6, "ωB97M(2)": -23.3, "CCSD(T)": -23.0}, "200 °C": {"ωB97M-V": -13.9, "PBE0-D3(BJ)": -11.4, "r²SCAN-D4": -8.6, "ωB97M(2)": -14.4, "CCSD(T)": -14.1}, "300 °C": {"ωB97M-V": -8.3, "PBE0-D3(BJ)": -6.4, "r²SCAN-D4": -4.3, "ωB97M(2)": -8.6, "CCSD(T)": -8.4}, "400 °C": {"ωB97M-V": -4.5, "PBE0-D3(BJ)": -3.1, "r²SCAN-D4": -1.5, "ωB97M(2)": -4.8, "CCSD(T)": -4.6}}, "spread_across_methods_in_powers_of_ten": {"100 °C": 7.7, "200 °C": 5.8, "300 °C": 4.3, "400 °C": 3.2}, "°C_at_which_the_ceiling_on_the_forward_rate_reaches_0.01_per_s": {"ωB97M-V": 495, "PBE0-D3(BJ)": 440, "r²SCAN-D4": 380, "ωB97M(2)": 505, "CCSD(T)": 495}, "°C_at_which_CH3C(O)NCH2 → CH2NCO + CH3_alone_would_split_1%_of_10_Pa_of_its_reactant_at_equilibrium": {"ωB97M-V": 640, "PBE0-D3(BJ)": 565, "r²SCAN-D4": 485, "ωB97M(2)": 655, "CCSD(T)": 650}}, "species": [{"species": "CH3C(O)NCH2", "spin_in_ωB97M-V": "singlet", "in_PBE0-D3(BJ)": {"bond_lengths_Å": {"C–H": [1.09], "C–N": [1.26, 1.41], "C–C": [1.5], "C–O": [1.2]}, "dipole_moment_D": 2.78, "highest_filled_level_eV": -7.45, "orbital_gap_eV": 6.01, "zero_point_energy_kJ_per_mol": 204.2, "entropy_at_298_K_J_per_mol_K": 319, "atoms_Å": "C 0.000 0.000 0.000; H -0.644 -0.719 0.502; H 0.036 1.019 0.398; N 0.670 -0.367 -1.000; C 1.552 0.541 -1.614; C 1.272 0.752 -3.071; H 1.933 1.519 -3.465; H 1.430 -0.187 -3.605; H 0.227 1.031 -3.223; O 2.483 1.027 -1.024"}}, {"species": "CH2NCO", "spin_in_ωB97M-V": "doublet", "in_PBE0-D3(BJ)": {"bond_lengths_Å": {"C–H": [1.08], "C–N": [1.2, 1.34], "C–O": [1.17]}, "atoms_Å": "C 0.000 0.000 0.000; H 0.107 0.722 0.797; H -0.954 -0.209 -0.456; N 1.074 -0.670 -0.455; C 2.256 -0.856 -0.366; O 3.395 -1.117 -0.368"}}, {"species": "CH3", "spin_in_ωB97M-V": "doublet", "in_PBE0-D3(BJ)": {"bond_lengths_Å": {"C–H": [1.08]}, "atoms_Å": "C 0.000 0.000 0.000; H 0.208 0.568 0.894; H -0.318 -1.029 0.076; H 0.110 0.460 -0.970"}}, {"species": "CH2N", "spin_in_ωB97M-V": "doublet", "in_PBE0-D3(BJ)": {"bond_lengths_Å": {"C–H": [1.1], "C–N": [1.24]}, "atoms_Å": "C 0.000 0.000 0.000; H -0.014 0.587 0.927; H -0.360 -1.035 0.055; N 0.405 0.485 -1.063"}}, {"species": "CH3CO", "spin_in_ωB97M-V": "doublet", "in_PBE0-D3(BJ)": {"bond_lengths_Å": {"C–H": [1.09], "C–C": [1.5], "C–O": [1.18]}, "atoms_Å": "C 0.000 0.000 0.000; H 0.512 0.941 0.216; H 0.000 -0.647 0.879; H 0.512 -0.542 -0.796; C -1.417 0.232 -0.418; O -2.005 1.244 -0.534"}}, {"species": "CH2CO", "spin_in_ωB97M-V": "singlet", "in_PBE0-D3(BJ)": {"bond_lengths_Å": {"C–H": [1.08], "C–C": [1.31], "C–O": [1.16]}, "atoms_Å": "C 0.000 0.000 0.000; H 0.472 -0.919 0.310; H -1.071 0.066 -0.116; C 0.737 1.052 -0.238; O 1.390 1.983 -0.449"}}, {"species": "CH2NH", "spin_in_ωB97M-V": "singlet", "in_PBE0-D3(BJ)": {"bond_lengths_Å": {"C–H": [1.09], "C–N": [1.26], "N–H": [1.02]}, "atoms_Å": "C 0.000 0.000 0.000; H 0.101 -1.061 0.230; H -1.002 0.346 -0.276; N 1.021 0.737 0.068; H 0.791 1.702 -0.169"}}], "relaxed_again_in_plane_waves": {"method": "From the same search, relaxed in rev-vdW-DF2 with the spin held, and with vibrations by finite differences. Its entropy is harmonic, at 1 bar, with softer modes raised to 50 cm⁻¹.", "species": [{"species": "CH3C(O)NCH2", "in_rev-vdW-DF2": {"spin": "singlet", "entropy_at_298_K_J_per_mol_K": 322, "wavenumbers_cm⁻¹_(imaginary_as_negative)": "54 98 247 368 484 605 722 792 964 1020 1038 1173 1187 1336 1416 1421 1462 1678 1705 2933 2959 3019 3047 3069"}}]}, "notes_on_the_results": {"doubts": ["The total lacks CH3C(O)NCH2 → CH2CO + CH2NH, which has no rate but may be faster."]}, "run_times": ["search over shapes, conformers and spins, with the learned potential OrbMol-v2, 7 runs (4 to 10 atoms): 11 to 28 s each on 4 vCPUs (AMD EPYC, Intel Xeon).", "rev-vdW-DF2 relaxations and vibrations in plane waves, in the DFT code (10 atoms): 534 s on 8 vCPUs (AMD EPYC).", "single points in four functionals in plane waves, in the DFT code, 8 runs (4 to 10 atoms): 67 to 114 s each on 8 vCPUs (AMD EPYC).", "PBE0-D3(BJ) relaxations and vibrations, in the DFT code, 7 runs (4 to 10 atoms): 8 to 62 s each on 4 vCPUs (AMD EPYC).", "single points in four functionals, with PBE0's charges and bond orders, in the DFT code, 7 runs (4 to 10 atoms): 8 to 32 s each on 4 vCPUs (AMD EPYC).", "survey of the ways to fall apart, with the learned potential OrbMol-v2 (10 atoms): 35 s on 4 vCPUs (AMD EPYC).", "CCSD(T) in a triple-zeta basis, and MP2 in a quadruple-zeta one, in the DFT code, 2 runs (6 to 10 atoms): 16 to 28 s each on 8 vCPUs (AMD EPYC).", "CCSD(T) in a triple-zeta basis, and MP2 in a quadruple-zeta one, in the DFT code, 5 runs (4 to 6 atoms): 4 to 22 s each on 4 vCPUs (AMD EPYC).", "search for a saddle point, with the learned potential OrbMol-v2 (10 atoms): 136 s on 4 vCPUs (AMD EPYC)."]}